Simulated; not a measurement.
{"formula": "NaCu3Ru4O12", "space_group": "Im-3", "property": "Bader charges", "method": {"name": "r²SCAN+U (U = 3 eV on Cu), with Bader's analysis of the density", "program": "our DFT code", "known_error": "In our tests on over 100 crystals, our DFT code's and VASP's mean charges of an element differed by 0.01 e in the median, and by about 0.3 e at most, in perchlorates, where our DFT code's match a calculation with all the electrons."}, "notes": ["A Bader charge is not an oxidation state: in a salt it's usually smaller, and in an alloy it also counts how the atoms share the space.", "Our own script averages the atoms' charges, and gives any maximum of the density on a bond between two like atoms of a non-metal or metalloid to those atoms.", "Electrons between the atoms, as in an electride, count as an atom's unless the density has a maximum there.", "The remaining notes are on the crystal's structure and ground state.", "r²SCAN+U can choose the wrong magnetic order, or give one to a crystal that really has none."], "caution": "The crystal's structure or ground state is in some doubt; see the notes after the results.", "values": {"mean_charges_e": {"Na": 0.9, "Cu": 1.22, "Ru": 1.92, "O": -1.02}, "mean_basin_volumes_Å3": {"Na": 7.7, "Cu": 9.2, "Ru": 10.3, "O": 10.5}}, "structure": {"cell": {"a": 7.396}, "sites": [["Na", "2a", 0, 0, 0], ["Cu", "6b", 0, 0.5, 0.5], ["Ru", "8c", 0.25, 0.25, 0.25], ["O", "24g", 0, 0.1776, 0.3099]], "relaxed_in": "r²SCAN+U (U = 3 eV on Cu)", "starting_structure": "a measured one from the Crystallography Open Database"}, "ground_state": {"method": "r²SCAN+U", "program": "our DFT code", "energy_above_hull_meV_per_atom": 5, "magnetic_order": "ferrimagnetic"}, "notes_on_the_results": {"notes": ["The remaining notes are on the crystal's structure and ground state.", "The crystal comes out as a metal with its U, which suits insulators: a U favours moments, and an order of charges or orbitals that would open a gap can be missed.", "The ground state leaves out spin–orbit coupling, which is strong on Ru, and can change or remove the moments, and with them the order and any gap."]}, "run_times": {"this_property": ["Our DFT code, r²SCAN+U single point with Bader charges (20 atoms, 8×8×8 k-mesh, spin-polarised): 28 s on 16 vCPUs (AMD EPYC)."]}}